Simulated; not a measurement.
{"formula": "In3GaO6", "space_group": "R-3", "property": "lattice thermal conductivity", "of": {"temperature_K": 300}, "method": {"name": "the phonons' Boltzmann equation with three-phonon, four-phonon and isotope scattering, and wave-like tunnelling between branches, on forces from r²SCAN", "program": "The DFT code, phono3py 4.13 and FourPhonon 1.3, with our own scripts for the force constants", "known_error": "In our test of r²SCAN near 300 K on 44 crystals that are bonded in three dimensions, it lay typically 13% above single crystals' measured values and 50% above polycrystals', and one in ten was off by a factor of 2."}, "notes": ["In and Ga are ordered here on sites with like surroundings, over which a real sample may mix them at random. The conductivity is the ordered model's. Scattering by disorder is left out, so the disordered alloy's may be several times lower, above all where it mixes unlike masses.", "The conductivity is a mean over directions, for the perfect lattice as it is at 0 K, whether or not that survives to this temperature.", "The force constants were fitted to the forces in 70 randomly displaced supercells, with Born charges found by perturbation theory with r²SCAN.", "The strongest bonds set the cubic forces' share, which says little of a loosely held atom.", "The carriers' medians are weighted by the heat that each mode carries, and that of the free path needn't be the product of the other two. These medians follow whichever modes still carry the heat, so more scattering can raise them.", "Branches are counted from the lowest at each wavevector.", "The phonons' mesh has 375 wavevectors, and a listed mode's share of the heat is that of all its equivalent wavevectors together. The modes nearest Γ also stand for the longer waves that the mesh misses, so their shares, and those of the lowest frequencies, depend on the mesh.", "Tunnelling between branches is in the conductivity, and is left out of the shares of the heat and of the medians. Tunnelling isn't calculated again for any figure in grains, with one isotope or without four-phonon scattering.", "The grains' walls are taken to scatter every phonon.", "Wavevectors q are in the reciprocal axes of the conventional cell.", "The remaining notes are on the crystal's structure and ground state.", "The gap of an oxide of Zn, Cd, In or tetravalent Sn in r²SCAN is often half the real one."], "structure": {"cell": {"a": 8.94, "c": 10.578}, "sites": [["In", "18f", 0.0426, 0.2667, 0.2067], ["Ga", "3a", 0, 0, 0], ["Ga", "3b", 0, 0, 0.5], ["O", "18f", 0.0241, 0.2036, 0.4026], ["O", "18f", 0.0268, 0.185, 0.883]], "relaxed_in": "r²SCAN", "starting_structure": "a calculated one from the Alexandria database"}, "values": {"conductivity_W_per_m_K": 12, "conductivity_by_axis_W_per_m_K": {"a": 12, "b": 12, "c": 10}, "isotopically_pure_conductivity_W_per_m_K": 12, "conductivity_in_100_nm_grains_W_per_m_K": 6.0, "lattice_thermal_diffusivity_mm2_per_s": 4.4, "isochoric_heat_capacity_MJ_per_m3_K": 2.67, "heat_carriers": {"median_free_path_nm": 110, "median_speed_km_per_s": 3.1, "median_lifetime_ps": 29, "percent_of_heat_capacity_that_carries_half_the_heat": 0.46}, "frequency_below_which_heat_is_carried_cm-1": {"50%": 59, "90%": 129}, "percent_of_heat_by_frequency_cm-1": {"0 to 20": 5, "20 to 40": 25, "40 to 60": 20, "60 to 80": 22, "80 to 100": 10, "100 to 120": 6, "120 to 140": 3, "140 to 160": 2, "160 to 180": 2, "over 180": 5}, "percent_of_heat_by_branch": {"1": 23, "2": 34, "3": 26, "4": 3, "5": 2, "6": 1, "7 to 60": 12}, "modes_that_carry_the_most_heat": [{"branch": 2, "at": "q = (1/5, 0, 0)", "equivalent_wavevectors": 6, "frequency_cm-1": 32, "speed_km_per_s": 3.7, "lifetime_ps": 130, "percent_of_heat": 8.4}, {"branch": 3, "at": "q = (1/5, 0, 0)", "equivalent_wavevectors": 6, "frequency_cm-1": 55, "speed_km_per_s": 6.3, "lifetime_ps": 40, "percent_of_heat": 7.6}, {"branch": 3, "at": "q = (0, 1/5, 1/5)", "equivalent_wavevectors": 6, "frequency_cm-1": 68, "speed_km_per_s": 6.2, "lifetime_ps": 36, "percent_of_heat": 5.3}, {"branch": 3, "at": "q = (1/5, 0, 1/5)", "equivalent_wavevectors": 6, "frequency_cm-1": 65, "speed_km_per_s": 6.0, "lifetime_ps": 26, "percent_of_heat": 3.5}, {"branch": 1, "at": "q = (1/5, 0, 0)", "equivalent_wavevectors": 6, "frequency_cm-1": 25, "speed_km_per_s": 2.9, "lifetime_ps": 77, "percent_of_heat": 3.2}, {"branch": 2, "at": "q = (1/5, 0, 1/5)", "equivalent_wavevectors": 6, "frequency_cm-1": 37, "speed_km_per_s": 3.6, "lifetime_ps": 58, "percent_of_heat": 2.9}, {"branch": 1, "at": "q = (0, 0, 1/5)", "equivalent_wavevectors": 2, "frequency_cm-1": 20, "speed_km_per_s": 3.1, "lifetime_ps": 240, "percent_of_heat": 2.7}, {"branch": 2, "at": "q = (0, 0, 1/5)", "equivalent_wavevectors": 2, "frequency_cm-1": 20, "speed_km_per_s": 3.1, "lifetime_ps": 240, "percent_of_heat": 2.7}], "heat_capacity_weighted_anharmonic_linewidth_percent_of_frequency": 2.0, "cubic_forces_at_classical_thermal_displacements_percent_of_harmonic": 15, "four_phonon_percent_of_heat_carrying_phonons_scattering": 3, "tunnelling_percent_of_conductivity": 5}, "ground_state": {"method": "r²SCAN", "program": "dft", "energy_above_hull_meV_per_atom": 20, "magnetic_order": "none"}, "notes_on_the_results": {"notes": ["The conductivity would be 3% higher without four-phonon scattering, and unchanged in the relaxation-time approximation.", "Our own correction for the longest sound waves, which phono3py's mesh samples poorly, gives 18% of the conductivity.", "A separate calculation of its harmonic spectrum, by frozen waves, found no imaginary mode at its own wavevectors."]}, "run_times": {"this_property": ["Drawing of randomly displaced supercells: 3 s on 4 vCPUs (Intel Xeon).", "r²SCAN single point, 68 runs: from 6 s (80 atoms, 4 k-points) to 36 s (80 atoms, 2×2×2 k-mesh) on 16 vCPUs, summing to 14 min.", "r²SCAN single point, 6 runs (60 atoms, 4 k-points): 13 to 15 s each on 4 vCPUs (AMD EPYC), summing to 86 s.", "r²SCAN DFPT permittivity and Born charges with their ground state (20 atoms, 54 k-points, 54-point k-mesh for the density and further k-points of its own for the field's response): 44 s on 16 vCPUs (AMD EPYC).", "phono3py and FourPhonon, phonon Boltzmann transport with three-phonon scattering and randomly sampled four-phonon processes, after a fit of force constants to given forces (20 atoms, 375 three-phonon q-points): 5.5 min on 16 vCPUs (AMD EPYC).", "Together these used 5.4 vCPU-hours."]}}